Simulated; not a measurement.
{"formula": "SrSc2S4", "space_group": "Pnma", "property": "point defect", "of": {"defect": "N on S's site", "site": ["S", "4c", 0.0863, 0.25, 0.5747]}, "method": {"name": "r²SCAN supercell at one k-point, searched from several starting structures in PBEsol, corrected for its size, and set against HSE06's band edges", "program": "VASP 6.6.1, with our DFT code for the band edges and the permittivity, and pydefect 0.10.1 for the correction", "known_error": "Twenty-four acceptors' levels were 0.26 eV from measured ones on average, and mostly too deep; formation energies were 0.5 eV off for Schottky and Frenkel pairs, nearly all in halides, and a like calculation of neutral oxygen vacancies was 0.8 eV off."}, "notes": ["N₂ is taken as no richer than at 1000 K and 1 bar, and all else is at 0 K.", "Only the nearest neighbours are listed, so longer bonds may be left out.", "The remaining notes are on the crystal's structure and ground state.", "The gap in r²SCAN is typically 20 to 30% too narrow, by our tests."], "caution": "Some of these results are doubtful; see the notes after them.", "structure": {"cell": {"a": 11.692, "b": 3.793, "c": 13.707}, "sites": [["Sr", "4c", 0.2392, 0.25, 0.1661], ["Sc", "4c", 0.0598, 0.25, 0.3903], ["Sc", "4c", 0.0811, 0.25, 0.9014], ["S", "4c", 0.0863, 0.25, 0.5747], ["S", "4c", 0.2964, 0.25, 0.8398], ["S", "4c", 0.3777, 0.25, 0.5269], ["S", "4c", 0.4721, 0.25, 0.2844]], "relaxed_in": "r²SCAN", "starting_structure": "a measured one from the Crystallography Open Database"}, "values": {"host_band_gap_eV": 2.33, "stable_charges": [2, -1], "further_charges_may_be_stable": true, "transition_levels": [{"charges": "+2/-1", "above_valence_band_eV": 0.37, "below_conduction_band_eV": 1.96}], "formation_energy_with_fermi_level_at_valence_band_top_eV": {"+2": 1.72, "+1": 2.12, "-1": 2.84}, "formation_energy_with_fermi_level_in_mid_gap_eV": 1.67, "growth_for_these_energies": {"favours_the_defect": "most", "chemical_potentials_from_elements_at_0_K_eV": {"N": -1.03, "S": -1.53}, "in_equilibrium_with": ["N₂ gas at 1000 K and 1 bar", "solid SrS from the Materials Project", "solid ScN from the Materials Project"]}, "unpaired_electrons": {"+2": 1, "-1": 0}}, "ground_state": {"method": "r²SCAN", "program": "our DFT code", "energy_above_hull_meV_per_atom": 0, "magnetic_order": "none"}, "notes_on_the_results": {"notes": ["Charges from +3 to −1 were calculated, in a supercell of 84 atoms whose images lie 11.4 Å apart. There, at one mean-value k-point, away from Γ, VASP relaxed 18 defect structures with PBEsol, and then, with r²SCAN, the best at each charge that the defect held. A relaxation stops, often at its first step in the second functional, once it is predicted to gain under 4 meV more in the first or 8 meV in the second, and that gain is counted. One that runs out of steps may have up to 50 meV left. The size correction (after Kumagai and Oba) uses a static permittivity of 15.1 to 18.8 by axis. Of three sites it is on the one that is lowest at a charge of −1, by 0.19 and 0.57 eV in PBEsol. Its other charges were started only there, and on another site its levels may differ. Of the four sites that S has, only three were calculated.", "Aligned by the mean electrostatic potential, HSE06's valence-band top lies 0.34 eV below r²SCAN's, and its conduction-band bottom 0.26 eV above r²SCAN's, whose gap is 1.73 eV with the supercell's settings. Unless it is said below, a deep level stays put while those edges move, so its depth changes by that edge's shift.", "The level (+2/−1) takes more than one electron at once (negative U), and there the charge +1 lies 0.03 eV higher and 0 lies 0.28 eV higher with its hole self-trapped (and its self-interaction taken out).", "At a charge of −1, it has 3 Sc at 2.06 Å, where S had 3 Sc at 2.55 to 2.60 Å and 2 Sr at 3.05 Å (of which 2 Sr are now 3.36 Å away), and lies 0.4 Å off the site. At a charge of +2, with one unpaired electron and 64% of the atoms' spin on one N, it has 1 S at 1.69 Å and 2 Sc at 2.14 Å, where S had 3 Sc at 2.55 to 2.60 Å and 2 Sr at 3.05 Å (of which 2 Sr are now 3.89 to 4.69 Å away and 1 Sc is now 3.41 Å away), and lies 1.5 Å off the site.", "These further numbers aren't settled. The distortion that traps the hole costs 0.49 eV, so that its light would peak at 1.75 eV.", "With the Fermi level at the valence-band top, the formation energy is 2.74 eV at a charge of 0. By these runs that charge is never stable."]}, "run_times": {"this_property": ["Our DFT code, r²SCAN single point (28 atoms, 20 k-points): 49 s on 4 vCPUs (Intel Xeon Platinum 8259CL).", "Our DFT code, HSE06 single point with band energies (28 atoms, 24 k-points, bands at 2 k-points): 4.1 min on 32 vCPUs (AMD EPYC).", "Our DFT code, r²SCAN single point with band energies (28 atoms, 48 k-points, bands at 4 k-points): 11 s on 16 vCPUs (AMD EPYC).", "Our DFT code, r²SCAN DFPT Γ-point phonons, permittivity and Born charges with their ground state (28 atoms, 24 k-points, further k-points of its own for the field's response): 2.6 min on 16 vCPUs (AMD EPYC).", "pydefect, finite-size charge corrections, 27 runs: 2 to 4 s each on 4 vCPUs (AMD EPYC), summing to 69 s.", "Its runs, timed or not, include those on the perfect crystal, and any on an element, but not those behind its hull of competing phases."]}}